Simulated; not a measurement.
{"fragment": "SiCl2F2", "formula": "SiCl2F2", "face": "Ti₅Si₃(0001)", "about": "Part of a network of reactions for the thermal atomic layer deposition of Ti5Si3 on itself. The slab was cut from the crystal at rev-vdW-DF2's lattice (a = 7.444, c = 5.105 Å), and is 7.7 Å thick, with its lowest 53% of atoms held and Si and Ti outermost. In rev-vdW-DF2 it had the lowest surface energy of 13 endings of 3 low-index faces that aren't polar, each in its smallest cell, at chemical potentials midway between those of the film's equilibria with its two neighbouring solids. It's a magnet in rev-vdW-DF2, with up to 0.3 μB on an atom, and the learned potentials that proposed its structures take no spin. In rev-vdW-DF2's tests of this slab with Cl, CO and an adatom, a finer k-mesh than the energies' moved an energy of adsorption by up to 0.005 eV (0.2%), and more held layers by 0.08 eV (3.8%), where the percentages are of those energies' mean size. The moments lie in the slab's held underside, and the calculated crystal has none. They vary by a few μB a cell with the method and the k-mesh, at little cost in energy. r²SCAN+rVV10 would make the clean slab a stronger magnet, and 10 meV an atom lower than without spin, but that state isn't used.", "method": "Plane-wave PAW DFT. rev-vdW-DF2 made the structures and vibrations, from starts that learned potentials proposed, and r²SCAN+rVV10, optB88-vdW and RPBE are single points on those structures. optB88-vdW is close kin to rev-vdW-DF2, so their agreement shows little, and RPBE has no dispersion, so it binds large fragments too weakly. A star marks what is adsorbed. Each fragment is alone in its cell on a clean face, where a film that grows is crowded and rough. Energies are electronic, with no zero-point energy unless they say so. The slab is Ti54Si36, with its lowest 48 atoms held, in a cell of 1.44 nm² by 25 Å, with a dipole correction. Its k-mesh is 2×2 shifted for structures and 3×3 shifted for energies, which are extrapolated from a Gaussian smearing of 0.2 eV. Each energy had a search for lower electronic states. rev-vdW-DF2's also tested for a magnet, and the other methods have spin only where it found one. Free molecules and solids were relaxed in rev-vdW-DF2 too, in cells and meshes of their own, and each method has one cutoff for them and the slab. Atoms count as bonded within 1.22 times the sum of their covalent radii plus 0.1 Å, and hollows of different stacking aren't told apart. Wavenumbers are with the slab held still, so by the reduced mass the stretch of a bond to one of its atoms is too low, by up to about half where that atom is much the lighter.", "search": "The learned potential PET-MAD relaxed 112 starts, which were made by bringing the free molecule down onto the face, and as that could put its centre on the slab, 72 more that were docked. It then tried 96 changes to the lowest. Another learned potential relaxed 144 more starts. DFT relaxed 3 of the proposed structures.", "known_errors": ["Against 9 binding energies of H, O and small molecules on Ru, Rh and Ir, derived from measurements, the mean absolute error was 0.33 eV (29% of the mean size) in rev-vdW-DF2, 0.49 (43%) in r²SCAN+rVV10, 0.33 (29%) in optB88-vdW and 0.29 (25%) in RPBE. In rev-vdW-DF2, all of them were too strong. RPBE's error is mostly that of NH₃ and two alkanes, which it binds too weakly or not at all. In rev-vdW-DF2, 7 differences between them of over 0.2 eV (0.61 on average) were 25% off, and 100% had the right sign. So rev-vdW-DF2 missed our pass mark (0.2 eV and 25%, with differences under 50% off and 85% right in sign). Trends between faces are barely tested. No measured case had a halogen, a precursor or a large ligand, or was on Mo or a compound.", "A random 75 early fragments were searched again, about three times as hard and from another seed. In rev-vdW-DF2 that found a state over 0.1 eV lower (3% of a mean formation energy) in 6 of them, by at most 0.8 eV. The larger ones among them had had about 50 to 65 starts on PET-MAD, where later ones have 112."], "first_starts_that_became_something_else_on_PET-MAD": {"SiClF2* + Cl*": 18}, "adsorption_energy_eV": {"reaction": "SiCl2F2(g) → SiCl2F2*", "rev-vdW-DF2": -2.17, "r²SCAN+rVV10": -2.24, "optB88-vdW": -2.19, "RPBE": -0.97, "range": "1.27 eV, 67% of their mean size (0.07 eV without RPBE)", "signs": "agree"}, "formation_energy_eV": {"reaction": "2 HF(g) + SiH4(g) + 2 HCl(g) → SiCl2F2* + 4 H2(g)", "rev-vdW-DF2": -6.31, "r²SCAN+rVV10": -6.66, "optB88-vdW": -6.47, "RPBE": -4.65, "range": "2.01 eV, 33% of their mean size (0.35 eV without RPBE)", "signs": "agree"}, "desorption": {"about": "Whole, by detailed balance with an ideal gas, assuming that every collision sticks with no barrier, on 15 sites a nm². It may react sooner. The adsorbate's atoms vibrate harmonically on a rigid slab, with imaginary modes and those under 50 cm⁻¹ raised to that, which understates the entropy of what is loosely bound.", "°C": [200, 300, 400], "rev-vdW-DF2_zero_point_change_on_adsorbing_eV": -0.01, "free_energy_of_adsorption_at_10_Pa_eV": {"rev-vdW-DF2": [-0.89, -0.63, -0.38], "r²SCAN+rVV10": [-0.96, -0.7, -0.45], "optB88-vdW": [-0.9, -0.64, -0.39], "RPBE": [0.32, 0.58, 0.83]}, "log10_rate_constant_per_s": {"rev-vdW-DF2": [-5.6, -1.8, 0.9], "r²SCAN+rVV10": [-6.4, -2.4, 0.4], "optB88-vdW": [-5.8, -1.9, 0.8], "RPBE": [7.2, 8.9, 10.0], "range": [13.6, 11.3, 9.6], "range_without_RPBE": [0.8, 0.6, 0.5]}}, "in_rev-vdW-DF2": {"bonded": "Si to 3 Ti; F to 1 Ti; Cl to 1 Ti (×2)", "bonds_to_the_slab_Å": {"Si2–Ti(s)": [2.68, 2.7, 3.01], "F3–Ti(s)": [2.08], "Cl4–Ti(s)": [2.56], "Cl5–Ti(s)": [2.36]}, "own_bonds_Å": {"F1–Si2": 1.61, "Si2–F3": 1.75, "Si2–Cl4": 2.19, "Si2–Cl5": 2.54}, "bader_charge_e": -1.27, "bader_charges_e": {"F1": -0.84, "Si2": 1.71, "F3": -0.84, "Cl4": -0.71, "Cl5": -0.59}, "work_function_eV": {"clean": 4.54, "with_it": 5.04}, "d_band_centre_of_the_bonded_atoms_when_clean_eV": 0.95, "moment_of_the_cell_μB": {"clean": 2.07, "with_it": 2.36}, "largest_move_of_a_slab_atom_Å": 0.25, "wavenumbers_cm-1": "56 76 81 93 127 165 170 201 230 249 294 388 433 527 837", "poses_and_their_eV_above_it_on_the_structures_mesh": [["Si to 3 Ti; F to 1 Ti; Cl to 1 Ti (×2)", 0.0], ["F to 1 Ti; Si to 3 Ti; Cl to 1 Ti (×2)", 0.0], ["F to 1 Ti (×2); Si to 3 Ti; Cl to 1 Ti", 0.3]], "structure_Å": "F1 0.00 0.00 3.51; Si2 -0.54 0.33 2.03; F3 0.60 1.66 1.93; Cl4 -2.39 1.41 2.52; Cl5 -1.37 -2.05 2.28; Ti(s) -0.88 -1.47 0.05; Ti(s) -2.49 1.33 -0.04; Ti(s) 0.71 1.32 -0.12"}, "doubts": ["Some of these results are doubtful; see the notes after them."], "notes_on_the_results": {"doubts": ["It has no spin in r²SCAN+rVV10, which would make the slab a stronger magnet. Its energy includes rev-vdW-DF2's change with spin less the clean slab's, of -0.01 eV.", "It had the program's warning on its electronic state: unconfirmed state."]}, "run_times": ["a search for a fragment's poses with the learned potential PET-MAD (95 atoms): 1,429 s on 16 vCPUs (Intel Xeon).", "relaxations with a learned potential, and not DFT (95 atoms): 22 s on one shared H100.", "rev-vdW-DF2 relaxation of a slab, 4 runs (90 to 95 atoms): 360 to 1,071 s each on 16 vCPUs (AMD EPYC).", "rev-vdW-DF2 single point on a slab, with a search for lower electronic states, 5 runs (90 to 95 atoms): 38 to 9,352 s each on 16 vCPUs (AMD EPYC, Intel Xeon).", "r²SCAN+rVV10 single point on a slab, with a search for lower electronic states, 2 runs (90 to 95 atoms): 196 to 334 s each on 16 vCPUs (AMD EPYC, Intel Xeon).", "optB88-vdW single point on a slab, with a search for lower electronic states, 2 runs (90 to 95 atoms): 889 to 4,237 s each on 16 vCPUs (AMD EPYC, Intel Xeon).", "RPBE single point on a slab, with a search for lower electronic states, 2 runs (90 to 95 atoms): 1,111 to 1,175 s each on 16 vCPUs (AMD EPYC).", "rev-vdW-DF2 force constants of an adsorbate by finite differences in the DFT code (95 atoms): 1,368 s on 16 vCPUs (AMD EPYC)."]}